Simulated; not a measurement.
{"formula": "CaSnGeO5", "space_group": "C2/c", "property": "band gap", "method": {"name": "HSE06, without phonons or spin–orbit coupling, but for the values that name the coupling", "program": "dft"}, "notes": ["The change that spin–orbit coupling makes to the gap is from HSE06 made self-consistent with it.", "Coordinates of k are in the reciprocal axes of the conventional cell."], "structure": {"cell": {"a": 6.788, "b": 9.097, "c": 7.264, "beta": 113.49}, "sites": [["Ca", "4e", 0, 0.3324, 0.25], ["Sn", "4a", 0, 0, 0], ["Ge", "4e", 0, 0.6807, 0.25], ["O", "4e", 0, 0.085, 0.25], ["O", "8f", 0.1132, 0.2098, 0.6179], ["O", "8f", 0.1796, 0.4417, 0.9232]], "relaxed_in": "r²SCAN", "starting_structure": "a calculated one from the Alexandria database"}, "values": {"band_gap_eV": 4.52, "gap_type": "indirect, but nearly direct", "valence_top_at": "zone-boundary point k = (0.5, 0.5, 0)", "conduction_bottom_at": "Γ", "least_direct_gap_eV": 4.54, "least_direct_gap_at": "Γ", "band_gap_with_spin_orbit_eV": 4.53, "least_direct_gap_with_spin_orbit_eV": 4.54}, "ground_state": {"method": "r²SCAN", "program": "dft", "energy_above_hull_meV_per_atom": 0, "band_gap_eV": 3.43, "band_gap_with_spin_orbit_eV": 3.44, "magnetic_order": "none"}, "notes_on_the_results": {"on_the_method": {"known_error": "In our tests on crystals other than halides to which it gave 4 to 6 eV, HSE06 missed 14 measured band gaps by 0.4 eV on average, nearly always too narrow, and 28 edges of absorption by as much, either way."}}, "run_times": {"this_property": ["HSE06 single point with band energies, 2 runs (16 atoms): 18 s (3×3×3 k-mesh, bands at 1 k-point) and 24 s (30 k-points, bands at 5 k-points) on 16 vCPUs (AMD EPYC).", "HSE06+SOC single point with band energies (16 atoms, 3×3×3 k-mesh, bands at 1 k-point): 2.1 min on 16 vCPUs (AMD EPYC).", "Together these used 44 vCPU-minutes."]}}